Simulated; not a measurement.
{"formula": "Y2TiNi4Ge3", "space_group": "P-4m2", "property": "orbital make-up of the electronic states", "method": {"name": "r²SCAN, with Löwdin's projections of the states", "program": "our DFT code", "known_error": "In our tests on 61 crystals, our DFT code and VASP agreed within 0.05 eV on a centre and 1 point on a share nine times in ten, but another choice of orbitals often changes a share by 10 to 60% of itself, and typically moves a centre by 0.1 eV, or by 0.3 for an early metal's d and 0.7 for a metal's p."}, "notes": ["Our DFT code projects the states on free atoms' orbitals, made orthogonal by Löwdin's method, and our own script averages over energy, so counts and shares are approximate.", "A shell's centre is the mean energy of the middle 80% of its filled states, over all its element's atoms, and its marks are the means around their 10% and 90% points. Its count includes its share of the bonds, so a formally empty shell has one too.", "Energies are from the Fermi level, and states are counted down to −12 eV, or −17 for Y 4d, Ti 3d, Ge 4s and Ge 4p. A shell may have gaps between its marks, so its centre is a mean and needn't be a level. Weight in a distant band can pull a mark far out, and the centre too.", "Densities of states are of both spins, and are converged to about 5%, except beside narrow peaks and in dips. Those at the Fermi level are averaged over about 0.1 eV, so beside a steep edge they take in its tail.", "The rest of the states lies in shells that aren't named, such as most elements' outer s, or in no orbital, as between the atoms. Most metals' empty p shells aren't projected on, so their neighbours' counts and shares take in part of that weight.", "The d shell of Y is wide enough to take in part of the neighbours' states, so its weight in the filled states and at the Fermi level can be too high.", "The remaining notes are on the crystal's structure and ground state.", "r²SCAN can give a metal moments that are too large, or that the real one lacks, and can choose the wrong order."], "caution": "The crystal's structure or ground state is in some doubt; see the notes after the results.", "structure": {"cell": {"a": 3.942, "c": 10.285}, "sites": [["Y", "2g", 0, 0.5, 0.2611], ["Ti", "1a", 0, 0, 0], ["Ni", "1c", 0.5, 0.5, 0.5], ["Ni", "1d", 0, 0, 0.5], ["Ni", "2g", 0, 0.5, 0.8609], ["Ge", "1b", 0.5, 0.5, 0], ["Ge", "2g", 0, 0.5, 0.6326]], "relaxed_in": "r²SCAN", "starting_structure": "a calculated one from the Alexandria database"}, "values": {"filled_shells": {"Y 4d": {"electrons_per_atom": 2.2, "centre_eV": -2.52, "lower_mark_eV": -7.4, "upper_mark_eV": -0.3}, "Ti 3d": {"electrons_per_atom": 2.9, "centre_eV": -1.95, "lower_mark_eV": -4.4, "upper_mark_eV": -0.2}, "Ni 3d": {"electrons_per_atom": 8.8, "centre_eV": -2.31, "lower_mark_eV": -3.6, "upper_mark_eV": -1.2}, "Ge 4s": {"electrons_per_atom": 1.4, "centre_eV": -9.31, "lower_mark_eV": -10.3, "upper_mark_eV": -5.4}, "Ge 4p": {"electrons_per_atom": 3.3, "centre_eV": -3.38, "lower_mark_eV": -5.3, "upper_mark_eV": -0.8}}, "states_at_the_fermi_level_per_eV_per_atom": 0.55, "mean_states_per_eV_per_atom_in_ranges_from_the_fermi_level": {"−1.5 to 0 eV": 0.72, "−0.3 to 0 eV": 0.62, "0 to 0.3 eV": 0.69, "0 to 1.5 eV": 0.53}, "shares_at_the_fermi_level_percent": {"Ni 3d": 30, "Y 4d": 21, "Ti 3d": 21, "Ge 4p": 16, "Ge 4s": 1, "the rest": 11}, "states_at_the_fermi_level_per_eV_per_atom_of_its_element": {"Y 4d": 0.58, "Ti 3d": 1.15, "Ni 3d": 0.41, "Ge 4s": 0.023, "Ge 4p": 0.3}}, "ground_state": {"method": "r²SCAN", "program": "our DFT code", "energy_above_hull_meV_per_atom": 55, "magnetic_order": "ferromagnetic", "kind_of_order_is_decided_in_this_method": false}, "notes_on_the_results": {"notes": ["Within 1.5 eV of the Fermi level the density of states, per eV and atom and averaged over about 0.1 eV, is highest (1.03) at the lower end of that range. Within 1.5 eV of the Fermi level it is lowest (0.44) at +0.85 eV.", "The remaining notes are on the crystal's structure and ground state.", "The magnetic order is undecided, since the lowest states are too close to rank with confidence."]}, "run_times": {"this_property": ["Our DFT code, r²SCAN single point with density of states (10 atoms, 324 k-points, 2,023-point k-mesh for the density of states, spin-polarised): 68 s on 16 vCPUs (AMD EPYC)."]}}